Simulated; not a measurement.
{"formula": "FeNi4Pt", "space_group": "Cmmm", "property": "optical response and colour of a metal", "method": {"name": "r²SCAN", "program": "dft", "known_error": "In our tests on 21 metals, its reflectance near 633 nm missed the measured one by 4 percentage points in the median, but by 19 to 28 in copper, TiN and AuAl₂, and in an earlier test by 38 in VN."}, "notes": ["The spectrum is that of independent particles, without local fields or spin–orbit coupling. The free electrons' damping isn't calculated, but taken as 0.1 eV. The transitions between bands are smeared by 0.1 eV, and their lifetimes, which would smooth peaks and dips, are left out.", "A reflectance is a flat surface's at normal incidence, and the colour is that of its mirror reflection in daylight. They and ε are means over polarisations. The film is free-standing and has that mean ε, and the sunlight is AM1.5G. The sphere is far smaller than the wavelength, and a value for a range is a mean over photon energy.", "These are the figures of the magnetic order that is given, and can change much with that order. The plasma energy and colour can be far off if the moments are false.", "The lowest plasmon is taken as the first energy at which ε₁ rises through zero with an ε₂ under 2, or under 5 if that zero is sharp.", "The remaining notes are on the crystal's structure and ground state.", "r²SCAN puts the magnetic metals Cr, Fe and Co too low in energy beside many of their compounds, so one that has been made can seem unstable, most of all where that element is among its competing phases.", "r²SCAN can give a metal moments that are too large, or that the real one lacks, and can choose the wrong order."], "structure": {"cell": {"a": 3.614, "b": 10.683, "c": 3.634}, "sites": [["Fe", "2a", 0, 0, 0], ["Ni", "4i", 0, 0.3303, 0], ["Ni", "4j", 0, 0.1719, 0.5], ["Pt", "2c", 0.5, 0, 0.5]], "relaxed_in": "r²SCAN", "starting_structure": "a calculated one from the Alexandria database"}, "values": {"unscreened_plasma_energy_of_free_electrons_eV": 5.98, "least_unscreened_plasma_energy_over_polarisations_eV": 5.83, "polarisation_of_plasmon_and_onset": "none, as they are those of the mean ε", "lowest_plasmon_eV": null, "interband_onset_eV": null, "reflectance_percent": {"450 nm": 65, "550 nm": 67, "633 nm": 67, "650 nm": 67}, "permittivity_at_633_nm": {"ε1": -11, "ε2": 29}, "interband_ε2": {"0.5 eV": 70, "0.75 eV": 46, "1 eV": 41, "1.25 eV": 39, "1.5 eV": 35, "2 eV": 28, "3 eV": 15, "5 eV": 5.4}, "plasmonic_quality_−ε1/ε2_at_633_nm": 0.39, "colour_CIELAB": {"L*": 86, "a*": -1, "b*": 2, "C*": 2}, "sunlight_absorbed_by_an_opaque_piece_percent": 30, "daylight_through_a_10_nm_film_percent": 16, "width_of_hyperbolic_range_eV": 0.0, "absorption_of_a_small_sphere_in_water_um2_per_um3": {"400 to 700 nm": 12, "700 to 1350 nm": 3.6}, "mean_interband_ε2_from_800_to_2500_nm": 44}, "ground_state": {"method": "r²SCAN", "program": "dft", "energy_above_hull_meV_per_atom": 26, "magnetic_order": "ferromagnetic"}, "notes_on_the_results": {"notes": ["The free electrons' plasma energy is 5.98 eV (5.8 along a, 6.0 along b and 6.1 along c). The mean ε₁ first rises through zero at 9.80 eV, but with an ε₂ of 2.6 that is too damped to count as a plasmon. With such a loss a zero counts only if its width is under a fifth of its energy, and this one's width is more than that energy. The mean ε has no plasmon up to 24 eV.", "The mean ε₂ of the transitions between bands is already over 1 at 0.3 eV, the lowest energy that is looked at, so no onset is given.", "At 633 nm, depending on the polarisation, it reflects 66% along a, 69% along b and 67% along c, a contrast of 3 points.", "The absorption of a small sphere of it in water has no strong, clear peak between 0.5 and 5 eV, but rises to 93 μm² per μm³ by 5 eV. The sphere's plasmon needs ε₁ near −3.5 and a small ε₂."]}, "run_times": {"this_property": ["r²SCAN single point with independent-particle optics (6 atoms, 1,344 k-points, 672-point k-mesh for the optics, 112 bands, k·p interpolation between the k-points, spin-polarised): 3.6 min on 4 vCPUs (AMD EPYC)."]}}